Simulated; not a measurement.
{"formula": "RbGaVF6", "space_group": "P312", "property": "relaxed structure and formation energy", "method": {"name": "r²SCAN+U (U = 1 eV on V)", "program": "dft", "known_error": "On oxides and halides with a U in our tests, it missed measured formation enthalpies by 0.03 eV per atom and volumes by 1% on average. Its competing phases and elements may have used any of our builds. Put on one zero, their energies agreed within 0.13 meV per atom in nine of ten, but about one magnetic run in fifty ended in another state."}, "notes": ["A learned potential took the relaxation's first steps, and DFT finished it. No distortion of lower symmetry was looked for, except any that an order of spins or orbitals brings, so the crystal may be unstable against one.", "The hull is built from a list of measured and predicted phases of these elements, in the same method. Most of those were relaxed by a learned potential and then loosely by DFT, which in a few left the potential's cell as it was.", "The energies of the metals with a U, and of O₂, F₂ and Cl₂, each have a shift that is fitted to measured formation enthalpies.", "In our tests on fluorides of Cr and Co, the method favoured the metal's higher valence by about 0.2 eV per metal atom, which bears on the energy above the hull.", "The formation energy is relative to bcc Rb, α-Ga, V's fitted energy and F₂'s fitted energy.", "Our list of phases has no other structure of this formula, so none was compared.", "Its gap is called direct or indirect in the zone of the magnetic cell, which is twice as large as the crystal's primitive cell and folds its bands.", "In our tests on five chlorides and bromides, the gap in r²SCAN with a U was up to 1.5 eV too narrow. We have tested no fluoride, whose gap may be several eV too narrow.", "r²SCAN+U can choose the wrong magnetic order, or give one to a crystal that really has none."], "caution": "Some of these results are doubtful; see the notes after them.", "values": {"formation_energy_eV_per_atom": -3.007, "energy_above_hull_meV_per_atom": 19, "band_gap_eV": 2.21, "gap_is_direct": false, "least_direct_gap_eV": 2.22, "density_g_per_cm3": 3.54, "volume_Å3_per_atom": 16.69, "magnetic_order": "antiferromagnetic", "kind_of_order_is_decided_in_this_method": false, "net_moment_μB_per_formula_unit": 0.0, "dimensions_of_bonding": 3, "is_polar": false, "nearest_neighbours_Å": {"Ga–F": 1.9, "V–F": 2.09, "Rb–F": 2.8}, "neighbours": {"Rb": "6 F at 2.80 Å [RbF₆ octahedron, angles 77 to 107°]", "Ga": "6 F at 1.90 Å [GaF₆ octahedron, angles 83 to 94°]", "V": "6 F at 2.09 Å [VF₆ octahedron, angles 74 to 96°]", "F": "1 Ga at 1.90 Å, 1 V at 2.09 Å (Ga–F–V 101°) and 1 Rb at 2.80 Å"}, "shortest_distances_of_other_pairs_Å": {"Ga–V": 3.09}, "lowest_mixture_of_other_formulas": [{"formula": "RbV2F6", "space_group": "Pnma", "share_of_atoms": 0.5, "formation_energy_eV_per_atom": -3.162, "structure_is_by_analogy": true}, {"formula": "RbGaF4", "space_group": "Pmmn", "share_of_atoms": 0.333, "formation_energy_eV_per_atom": -3.038, "structure_is_by_analogy": true}, {"formula": "GaF3", "space_group": "R-3c", "share_of_atoms": 0.148, "formation_energy_eV_per_atom": -2.918, "structure_is_from": "the Materials Project"}, {"formula": "Ga", "share_of_atoms": 0.018}], "energy_above_that_mixture_meV_per_atom": 19}, "structure": {"cell": {"a": 5.358, "c": 6.04}, "sites": [["Rb", "1a", 0, 0, 0], ["Ga", "1d", "1/3", "2/3", 0.5], ["V", "1f", "2/3", "1/3", 0.5], ["F", "6l", 0.0262, 0.3867, 0.3239]], "relaxed_in": "r²SCAN+U (U = 1 eV on V)", "before_relaxation": {"source": "a calculated one from the Alexandria database", "space_group": "P312", "cell": {"a": 5.479, "c": 6.016}, "sites": [["Rb", "1a", 0, 0, 0], ["Ga", "1d", "1/3", "2/3", 0.5], ["V", "1f", "2/3", "1/3", 0.5], ["F", "6l", 0.0263, 0.3897, 0.3201]]}}, "notes_on_the_results": {"notes": ["The lowest orders that were compared lie within 1 meV per magnetic atom of each other, so in this method the crystal would order only below about 10 K, if at all, unless other pairs of spins couple more strongly.", "Through its 6 F, Ga shares edges with 3 V. Through its 6 F, V shares edges with 3 Ga. That count leaves out Rb.", "The magnetic order is undecided, since the lowest states are too close to rank with confidence.", "The gap depends on the order: in r²SCAN+U and on the same k-points, another state, with a net moment of 3.0 μB per formula unit, has a gap that is 0.06 eV narrower.", "Occupations of the d shells' natural orbitals, out of 1 for each spin, with U = 1 eV on V: V, majority 1.00 × 2, 0.99, 0.11 × 2 and minority 0.09 × 2, 0.03 × 3."]}, "run_times": {"relaxation_and_ground_state": ["The learned potential PET-OMat, first guess at the structure, which DFT may not use (9 atoms): 11 s on 4 vCPUs (AMD EPYC).", "r²SCAN+U single point, 7 runs (spin-polarised): from 4 s (9 atoms, 4×4×4 k-mesh, light settings) to 41 s (9 atoms, 324 k-points) on 4 vCPUs, summing to 2.1 min.", "r²SCAN+U single point (18 atoms, 162 k-points, spin-polarised): 25 s on 16 vCPUs (Intel Xeon).", "r²SCAN+U relaxation (9 atoms, 81 k-points, spin-polarised, 6 steps): 40 s on 4 vCPUs (Intel Xeon).", "r²SCAN+U single point (9 atoms, 4×4×4 k-mesh, light settings): 13 s on 4 vCPUs (Intel Xeon).", "r²SCAN+U single point with band energies, 2 runs (18 atoms, 162 k-points, spin-polarised): 66 s (bands at 15 k-points) and 67 s (bands at 99 k-points) on 16 vCPUs (Intel Xeon).", "Together these used 55 vCPU-minutes."]}}